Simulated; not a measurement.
{"formula": "AgCu2AsS4", "space_group": "I-42m", "property": "point defect", "of": {"defect": "S vacancy"}, "method": {"name": "DD-RSH-CAM supercell at one k-point, with the atoms held where r²SCAN left them after a search in PBEsol, and corrected for its size", "program": "VASP 6.6.1, with our DFT code for the band gap and the permittivities, and pydefect 0.10.1 for the correction", "known_error": "Seven anion vacancies' levels were 0.2 eV from measured ones on average."}, "notes": ["Those differ slightly, which adds to the error of any difference between the runs, and can by itself fail a check.", "The remaining notes are on the crystal's structure and ground state.", "r²SCAN puts Cu's and Ag's filled d levels too high, so such a compound's gap is typically 0.6 to 1.1 eV too narrow, and can close."], "caution": "Some of these results are doubtful; see the notes after them.", "structure": {"cell": {"a": 5.53, "c": 10.172}, "sites": [["Ag", "2a", 0, 0, 0], ["Cu", "4d", 0, 0.5, 0.25], ["As", "2b", 0, 0, 0.5], ["S", "8i", 0.2265, 0.2265, 0.3661]], "relaxed_in": "r²SCAN", "starting_structure": "a calculated one from the Alexandria database"}, "values": {"host_band_gap_eV": 1.49, "stable_charges": [0], "further_charges_may_be_stable": true, "transition_levels": []}, "ground_state": {"method": "r²SCAN", "program": "our DFT code", "energy_above_hull_meV_per_atom": 21, "magnetic_order": "none"}, "notes_on_the_results": {"notes": ["Charges from +2 to 0 were calculated, in a supercell of 48 atoms whose images lie 10.1 Å apart. There, at one mean-value k-point, away from Γ, VASP relaxed six defect structures with PBEsol, and then, with r²SCAN, the best at each charge that the defect held. A relaxation stops, often at its first step in the second functional, once it is predicted to gain under 4 meV more in the first or 8 meV in the second, and that gain is counted. One that runs out of steps may have up to 50 meV left. The size correction (after Kumagai and Oba) uses a static permittivity of 12.1 to 13.4 by axis, from our DFT code's perturbation theory with r²SCAN. That functional gives this crystal a direct gap of only 0.41 eV, so the permittivity is a rough one, from a coarse k-mesh that avoids the points of high symmetry.", "VASP then ran DD-RSH-CAM on one of the defect's structures and on the perfect cell, with the atoms held. Those are the states that were stable in r²SCAN or might become so, and the hybrid hasn't tested any other charge. The valence-band top is the perfect cell's highest level, moved by r²SCAN's step from its k-point to the true top, and the gap of 1.5 eV is DD-RSH-CAM's by our DFT code. DD-RSH-CAM's share of exact exchange falls from 100% at short range to 8% at long range, which is the inverse of the crystal's electronic permittivity, and is half way between at 0.4 Å. In our tests DD-RSH-CAM gives Cu₂O its measured gap, but makes those of CuCl, CuBr and CuI 0.5 to 0.8 eV too wide.", "The defect is neutral at every Fermi level, with no level found in the gap. No positive state was found to be stable in the gap. No negative state was found to be stable in the gap.", "Counting from the valence-band top, the study from r²SCAN's energies, in HSE06's gap of 1.2 eV, has no level in the gap.", "At a charge of 0, its nearest As (at first 2.23 Å away) moves about 0.25 Å inwards, its 2 nearest Cu (at first 2.29 Å away) move about 0.7 Å outwards, and its nearest Ag (at first 2.54 Å away) moves about 0.5 Å outwards.", "No run was made at a negative charge, since the search stops where PBEsol shows no level of the defect's own for more electrons, so such a state isn't ruled out."]}, "run_times": {"this_property": ["Our DFT code, r²SCAN DFPT permittivity and Born charges with their ground state (8 atoms, 245 k-points, further k-points of its own for the field's response): 35 s on 16 vCPUs (AMD EPYC).", "Our DFT code, RPA@r²SCAN dielectric matrix at one q-point with its ground state (8 atoms, 4 k-points, 649 empty bands, 150 eV screening cutoff): 12 s on 16 vCPUs (AMD EPYC).", "Our DFT code, DD-RSH-CAM single point (8 atoms, 5×5×5 k-mesh): 51 s on 16 vCPUs (AMD EPYC).", "Our DFT code, DD-RSH-CAM's screened stand-in single point with band energies (8 atoms, 5×5×5 k-mesh, bands at 1 k-point): 70 s on 16 vCPUs (AMD EPYC).", "Our DFT code, r²SCAN single point (8 atoms, 75 k-points): 4 s on 4 vCPUs (AMD EPYC 9R45).", "Our DFT code, HSE06 single point with band energies (8 atoms, 5×5×5 k-mesh, bands at 1 k-point): 59 s on 16 vCPUs (AMD EPYC).", "Our DFT code, r²SCAN single point with band energies (8 atoms, 147 k-points, bands at 4 k-points): 10 s on 4 vCPUs (AMD EPYC).", "Our DFT code, r²SCAN DFPT permittivity and Born charges with their ground state (8 atoms, 75 k-points): 13 min on 4 vCPUs (Intel Xeon Platinum 8488C).", "Our DFT code, r²SCAN DFPT Γ-point phonons with their ground state (8 atoms, 75 k-points): 22 min on 4 vCPUs (Intel Xeon 6975P-C).", "pydefect, finite-size charge corrections, 3 runs: 2 s each on 4 vCPUs (Intel Xeon), summing to 6 s.", "Its runs, timed or not, include those on the perfect crystal, and the semilocal search for the defect's structures."]}}